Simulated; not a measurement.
{"formula": "TiFeH", "space_group": "Pmma", "property": "optical response and colour of a metal", "method": {"name": "r²SCAN", "program": "dft", "known_error": "In our tests on 21 metals, its reflectance near 633 nm missed the measured one by 4 percentage points in the median, but by 19 to 28 in copper, TiN and AuAl₂, and in an earlier test by 38 in VN."}, "notes": ["The spectrum is that of independent particles, without local fields or spin–orbit coupling. The free electrons' damping isn't calculated, but taken as 0.1 eV. The transitions between bands are smeared by 0.1 eV, and their lifetimes, which would smooth peaks and dips, are left out.", "A reflectance is a flat surface's at normal incidence, and the colour is that of its mirror reflection in daylight. They and ε are means over polarisations. The film is free-standing and has that mean ε, and the sunlight is AM1.5G. The sphere is far smaller than the wavelength, and a value for a range is a mean over photon energy. The dip is the lowest clear local minimum from 390 to 750 nm, and its place is only rough.", "These are the figures of the magnetic order that is given, and can change much with that order. The plasma energy and colour can be far off if the moments are false.", "The lowest plasmon is taken as the first energy at which ε₁ rises through zero with an ε₂ under 2, or under 5 if that zero is sharp. The strongest peak of energy loss can lie far higher. Over 8 eV ε₁ often grazes zero, so the plasmon can be many eV wide, and another zero could have counted. Its energy hasn't been tested against measurement.", "The remaining notes are on the crystal's structure and ground state.", "r²SCAN can give a metal moments that are too large, or that the real one lacks, and can choose the wrong order."], "structure": {"cell": {"a": 4.392, "b": 2.996, "c": 4.451}, "sites": [["Ti", "2e", 0.25, 0, 0.2534], ["Fe", "2f", 0.25, 0.5, 0.7084], ["H", "2b", 0, 0.5, 0]], "relaxed_in": "r²SCAN", "starting_structure": "a calculated one from the Materials Project"}, "values": {"unscreened_plasma_energy_of_free_electrons_eV": 3.91, "least_unscreened_plasma_energy_over_polarisations_eV": 3.64, "polarisation_of_plasmon_and_onset": "along a", "lowest_plasmon_eV": 12.66, "interband_onset_eV": null, "reflectance_percent": {"450 nm": 49, "550 nm": 46, "633 nm": 45, "650 nm": 45}, "permittivity_at_633_nm": {"ε1": 6.6, "ε2": 16}, "dip_in_reflectance": {"wavelength_nm": 620, "reflectance_percent": 45}, "interband_ε2": {"0.5 eV": 28, "0.75 eV": 39, "1 eV": 35, "1.25 eV": 23, "1.5 eV": 18, "2 eV": 16, "3 eV": 21, "5 eV": 9.5}, "colour_CIELAB": {"L*": 74, "a*": 0, "b*": -3, "C*": 3}, "sunlight_absorbed_by_an_opaque_piece_percent": 47, "daylight_through_a_10_nm_film_percent": 26, "width_of_hyperbolic_range_eV": 0.0, "absorption_of_a_small_sphere_in_water_um2_per_um3": {"400 to 700 nm": 11, "700 to 1350 nm": 6.3}, "mean_interband_ε2_from_800_to_2500_nm": 29}, "ground_state": {"method": "r²SCAN", "program": "dft", "energy_above_hull_meV_per_atom": 124, "magnetic_order": "ferromagnetic"}, "notes_on_the_results": {"notes": ["The free electrons' plasma energy is 3.91 eV (4.1 along a, 3.9 along b and 3.6 along c). The plasmon is given for light polarised along a, where the crystal conducts best. That polarisation's ε₁ first rises through zero at 0.66 eV, but with an ε₂ of 48 that is too damped to count as a plasmon. The lowest zero that is sharp, or has little loss, is the plasmon at 12.66 eV.", "Up to 8 eV, the mean ε₂ of the transitions between bands has local peaks of 39 at 0.8 eV and 21 at 3.0 eV. For light polarised along a, the ε₂ of the transitions between bands is already over 1 at 0.3 eV, the lowest energy that is looked at, so no onset is given. A clear window, in which it stays under 1 just above the plasmon, is looked for only where the plasmon lies under 5 eV.", "At 633 nm, depending on the polarisation, it reflects 44% along a, 43% along b and 47% along c, a contrast of 3 points by the unrounded values.", "The absorption of a small sphere of it in water has no strong, clear peak between 0.5 and 5 eV, but rises to 50 μm² per μm³ by 5 eV. The sphere's plasmon needs ε₁ near −3.5 and a small ε₂.", "From 0.66 eV to 1.06 eV, ε₁ is negative for one polarisation and positive for another, and that is the widest of several such stretches. But to count as hyperbolic it has to be larger in size than ε₂ in both, and no such range is 0.05 eV wide. Within that stretch it comes nearest at 0.88 eV, where ε is −14 + 42i along a, −1.2 + 38i along b and 11 + 37i along c."]}, "run_times": {"this_property": ["r²SCAN single point with independent-particle optics (6 atoms, 1,408 k-points, 41 empty bands, spin-polarised): 59 min on 4 vCPUs (AMD EPYC)."]}}